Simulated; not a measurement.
{"material": "amorphous Y₀.₈Si₀.₂O₁.₆ on monolayer MoSe₂", "family": "amorphous insulators on monolayer channels", "design": {"channel": "MoSe2", "host": "Y", "guest": "Si", "share": 0.2, "nitrogen": 0}, "what": "one periodic stack of amorphous Y₀.₈Si₀.₂O₁.₆ and monolayer MoSe₂, with two interfaces", "formula": "Mo12Y36H8O76Se24Si9", "method": "A stack is periodic, with one perfect trigonal prismatic sheet of 12 formula units between the two faces of a film of the insulator. The film was melted and quenched alone by the learned potential PET-MAD, with every mass set to 25 u, and four hydrogens on each face, which extra anions balance (two H₂O in an oxide). Restraints kept it within 21 Å, the anions apart, and each hydrogen on an anion near its face. That potential, with D3's dispersion, laid the sheet on the film and set the stack's height. Then r²SCAN+rVV10 relaxed its atoms for up to about eight steps at Γ, and r²SCAN at one other k-point lined up the sheet and the film's middle by the potentials at their atoms. The insulator's edges are medians over 6 cells of the glass alone, which PET-MAD quenched and r²SCAN relaxed. They are from PBE0 with 1/ε∞ of exact exchange, in one snapshot of PET-MAD's zero-point and 300 K vibrations. The sheet is cut from the 2H crystal, as r²SCAN+rVV10 relaxes that. Its edges are the free sheet's in HSE06, each moved as spin–orbit coupling moves r²SCAN's. The code is our DFT code, but for the crystal, the spin–orbit shifts and the glass's ε∞, which are VASP's.", "check_against_measurements": {"summary": "This method failed its check, against 20 barriers for holes by photoemission on MoS₂ and WS₂ of one or more layers. A change of insulator was 1.31 eV off (root mean square), where 0.5 was allowed and predicting no change gives 1.28. The values were 1.0 eV off, and the worst, one each of TiO₂ and ZnO, 2.5 eV. Three changes of channel on silica were 0.95 eV off, against 0.57. Six conduction edges by internal photoemission were from 0.4 eV too low to 1.4 eV too high. These figures are from before hydrogen was tethered to the anions in the melt. The channel's gap, which the barrier for electrons subtracts, is unchecked, as are the density, the permittivity and the bonds.", "properties": {}}, "caveats": ["The barriers rest on the dipoles of the film's faces, which the potential and the assumed amount of hydrogen set, and the standard errors leave that out. The potential feels no long-range field, and nothing keeps a film unpolarised. So a stack's barriers are for the film's middle, between faces whose own can differ by 2 eV. An insulator that is grown on a sheet may meet it quite differently, and its screening of the sheet's gap isn't included.", "A stack has a gap if r²SCAN gives it over 0.3 eV at its one k-point. The others are averaged in, and the mean is unsound if they are the majority.", "By our own rule, a cell is partly crystallised if its cations' strongest Bragg peak is over half a perfect crystal's. Glassy ones have 0.15 to 0.4 of it, and some lie between.", "The hybrid's gaps of these glasses can miss those of real films by about 2 eV either way. Silica's is 9.9 eV against a measured 8.9 (Afanas'ev and Stesmans, 2000).", "The quick quench leaves defects in some films, such as molecules of water, or silicon with under four anions."], "this_stack": {"electron_barrier_ev": 3.1, "hole_barrier_ev": 1.373, "r2scan_gap_at_one_k_point_ev": 1.882}, "mean_of_all_stacks": {"electron_barrier_ev": 2.972, "hole_barrier_ev": 1.5, "percent_with_a_gap": 100.0}, "partly_crystallised": false, "strongest_bragg_peak_of_the_cations": 0.368, "closest_pair_across_without_hydrogen": {"atoms": "Se–O", "angstrom": 2.98}, "hydrogens_on_no_anion": 0, "oxygens_with_two_or_more_hydrogens": 0, "silicons_with_under_four_anions": 0, "quench_ps": 14.7, "structure_from_learned_potential": {"lattice_angstrom": [[11.46, 0.0, 0.0], [-5.73, 9.924, 0.0], [0.0, 0.0, 24.587]], "sites_fractional": [["Mo", 0.2378, 0.6939, 0.074], ["Se", 0.9067, 0.3619, 0.0049], ["Se", 0.9027, 0.3596, 0.1403], ["Mo", 0.4053, 0.0268, 0.0724], ["Se", 0.0723, 0.6944, 0.0068], ["Se", 0.0695, 0.6933, 0.1408], ["Mo", 0.2377, 0.1933, 0.0726], ["Se", 0.9039, 0.8593, 0.0058], ["Se", 0.903, 0.8593, 0.1402], ["Mo", 0.4056, 0.5282, 0.0736], ["Se", 0.0702, 0.1935, 0.0062], ["Se", 0.0709, 0.1929, 0.1399], ["Mo", 0.5729, 0.8608, 0.073], ["Se", 0.2368, 0.527, 0.0075], ["Se", 0.2377, 0.5271, 0.1412], ["Mo", 0.5729, 0.3606, 0.0721], ["Se", 0.2369, 0.0261, 0.0054], ["Se", 0.2384, 0.0273, 0.1394], ["Mo", 0.7379, 0.6928, 0.0736], ["Se", 0.4051, 0.3615, 0.0057], ["Se", 0.4054, 0.3599, 0.1396], ["Mo", 0.9031, 0.0258, 0.0728], ["Se", 0.5732, 0.6945, 0.0073], ["Se", 0.5715, 0.694, 0.1411], ["Mo", 0.7401, 0.1933, 0.0712], ["Se", 0.4041, 0.8586, 0.0056], ["Se", 0.4066, 0.8614, 0.1399], ["Mo", 0.9036, 0.5263, 0.073], ["Se", 0.5711, 0.1929, 0.0045], ["Se", 0.5754, 0.1939, 0.1374], ["Mo", 0.0702, 0.8601, 0.0734], ["Se", 0.7383, 0.5276, 0.005], ["Se", 0.7366, 0.5253, 0.1406], ["Mo", 0.0699, 0.3601, 0.0738], ["Se", 0.7377, 0.025, 0.0043], ["Se", 0.7385, 0.028, 0.1401], ["O", 0.7203, 0.9872, 0.6483], ["Y", 0.5121, 0.5723, 0.748], ["Si", 0.6004, 0.8749, 0.3201], ["O", 0.3814, 0.1236, 0.7392], ["O", 0.9752, 0.6486, 0.8781], ["O", 0.9132, 0.9543, 0.394], ["O", 0.971, 0.6897, 0.7753], ["O", 0.754, 0.9441, 0.5311], ["O", 0.9157, 0.8218, 0.4861], ["O", 0.3779, 0.3783, 0.7908], ["Y", 0.6092, 0.1873, 0.2878], ["O", 0.0882, 0.4887, 0.7712], ["Y", 0.7496, 0.9245, 0.4456], ["O", 0.803, 0.1902, 0.27], ["O", 0.8903, 0.6032, 0.3898], ["Y", 0.2501, 0.0627, 0.8068], ["Y", 0.381, 0.941, 0.7191], ["O", 0.1133, 0.9185, 0.3486], ["O", 0.153, 0.321, 0.7153], ["Y", 0.6911, 0.9625, 0.7959], ["Y", 0.4382, 0.2407, 0.6631], ["Y", 0.8372, 0.4983, 0.5782], ["O", 0.4611, 0.9654, 0.4783], ["O", 0.48, 0.0787, 0.6409], ["Y", 0.9849, 0.3691, 0.3065], ["Y", 0.4211, 0.9448, 0.3879], ["O", 0.1829, 0.7967, 0.6813], ["Y", 0.2861, 0.6791, 0.2829], ["O", 0.8961, 0.0794, 0.7559], ["Y", 0.1805, 0.3658, 0.8027], ["Y", 0.0478, 0.4564, 0.6804], ["Si", 0.4786, 0.6742, 0.8525], ["O", 0.2789, 0.7409, 0.5314], ["Y", 0.4308, 0.2865, 0.4015], ["O", 0.048, 0.9982, 0.2517], ["O", 0.6354, 0.4645, 0.3847], ["Y", 0.7761, 0.3221, 0.4402], ["Y", 0.9, 0.8632, 0.3149], ["O", 0.2208, 0.1732, 0.4546], ["Y", 0.9725, 0.7715, 0.698], ["O", 0.2744, 0.9638, 0.5412], ["O", 0.2066, 0.5286, 0.4491], ["Y", 0.695, 0.1582, 0.6659], ["Y", 0.5303, 0.5155, 0.5859], ["O", 0.4326, 0.2687, 0.5739], ["Si", 0.9733, 0.0108, 0.7867], ["O", 0.4196, 0.5921, 0.9097], ["Y", 0.2066, 0.5174, 0.541], ["Y", 0.7614, 0.6196, 0.4581], ["O", 0.4479, 0.1777, 0.238], ["O", 0.748, 0.9253, 0.2972], ["O", 0.3054, 0.2564, 0.3096], ["O", 0.4214, 0.4422, 0.6752], ["O", 0.084, 0.2587, 0.3452], ["O", 0.5499, 0.8327, 0.8564], ["O", 0.7132, 0.5769, 0.7342], ["O", 0.5887, 0.8944, 0.3875], ["Si", 0.259, 0.3712, 0.6652], ["Si", 0.2418, 0.3495, 0.3256], ["O", 0.2295, 0.4547, 0.2842], ["O", 0.6179, 0.6962, 0.4439], ["Y", 0.0744, 0.3021, 0.4335], ["Si", 0.7696, 0.5273, 0.3435], ["O", 0.0615, 0.9824, 0.74], ["Y", 0.9897, 0.1026, 0.6702], ["O", 0.2795, 0.8719, 0.2583], ["Y", 0.8042, 0.6452, 0.8268], ["O", 0.7233, 0.2418, 0.5742], ["O", 0.595, 0.0504, 0.7471], ["Si", 0.7294, 0.4665, 0.6978], ["Y", 0.8454, 0.8345, 0.5681], ["Y", 0.1248, 0.6714, 0.8124], ["O", 0.0003, 0.06, 0.5832], ["O", 0.0539, 0.5479, 0.5938], ["O", 0.7229, 0.1482, 0.8453], ["O", 0.9577, 0.7359, 0.6064], ["O", 0.24, 0.3578, 0.8899], ["O", 0.5364, 0.9693, 0.3006], ["O", 0.8837, 0.5189, 0.6799], ["O", 0.4221, 0.1861, 0.8564], ["O", 0.2239, 0.226, 0.6397], ["O", 0.2308, 0.4781, 0.634], ["O", 0.5588, 0.2502, 0.4619], ["Y", 0.0847, 0.9551, 0.4324], ["Y", 0.4278, 0.637, 0.4035], ["O", 0.0775, 0.2986, 0.5246], ["O", 0.92, 0.2516, 0.651], ["O", 0.2123, 0.8422, 0.4438], ["O", 0.361, 0.6073, 0.8056], ["Y", 0.2467, 0.0462, 0.2869], ["O", 0.8409, 0.1731, 0.4617], ["Si", 0.3063, 0.874, 0.4981], ["O", 0.717, 0.593, 0.5445], ["O", 0.9659, 0.3922, 0.3926], ["O", 0.6208, 0.721, 0.6219], ["O", 0.3331, 0.4237, 0.381], ["O", 0.848, 0.8658, 0.6697], ["O", 0.4438, 0.1298, 0.352], ["Y", 0.2211, 0.221, 0.5443], ["O", 0.6648, 0.4269, 0.8402], ["O", 0.308, 0.7326, 0.3693], ["O", 0.3527, 0.4481, 0.538], ["Y", 0.5116, 0.1459, 0.5413], ["O", 0.6466, 0.4372, 0.6403], ["O", 0.8568, 0.8753, 0.8158], ["O", 0.6139, 0.7953, 0.7259], ["O", 0.8624, 0.4898, 0.4914], ["Si", 0.6917, 0.839, 0.6671], ["O", 0.6627, 0.3147, 0.7223], ["Y", 0.8666, 0.1532, 0.5526], ["O", 0.0837, 0.5832, 0.3101], ["O", 0.4928, 0.7149, 0.3115], ["O", 0.5895, 0.6253, 0.8346], ["Y", 0.1555, 0.7711, 0.5961], ["O", 0.7858, 0.6431, 0.3029], ["O", 0.0927, 0.126, 0.8245], ["O", 0.2716, 0.8821, 0.7977], ["Y", 0.0944, 0.6199, 0.3995], ["Y", 0.4677, 0.3913, 0.8689], ["Y", 0.5978, 0.2241, 0.8062], ["O", 0.7644, 0.389, 0.3193], ["H", 0.0286, 0.0509, 0.2268], ["H", 0.3612, 0.9204, 0.2374], ["H", 0.4469, 0.2597, 0.2304], ["H", 0.7945, 0.1009, 0.2731], ["H", 0.9708, 0.6257, 0.9159], ["H", 0.7448, 0.1588, 0.8834], ["H", 0.331, 0.5062, 0.908], ["H", 0.1782, 0.286, 0.9134]]}, "structure_after_r2scan": {"lattice_angstrom": [[11.46, 0.0, 0.0], [-5.73, 9.924, 0.0], [0.0, 0.0, 24.587]], "sites_fractional": [["Mo", 0.2718, 0.684, 0.0784], ["Se", 0.9392, 0.3499, 0.0102], ["Se", 0.9389, 0.3509, 0.1457], ["Mo", 0.4379, 0.016, 0.0782], ["Se", 0.1058, 0.6833, 0.0104], ["Se", 0.1043, 0.6836, 0.1458], ["Mo", 0.2721, 0.1835, 0.0771], ["Se", 0.9379, 0.8493, 0.0096], ["Se", 0.937, 0.8475, 0.1449], ["Mo", 0.4392, 0.5187, 0.077], ["Se", 0.1043, 0.1834, 0.0104], ["Se", 0.1056, 0.1826, 0.1455], ["Mo", 0.6056, 0.8497, 0.0779], ["Se", 0.269, 0.5166, 0.0116], ["Se", 0.273, 0.5177, 0.1459], ["Mo", 0.6054, 0.3497, 0.0773], ["Se", 0.2721, 0.0162, 0.0099], ["Se", 0.2699, 0.0164, 0.1449], ["Mo", 0.7715, 0.6824, 0.0776], ["Se", 0.4391, 0.3513, 0.0092], ["Se", 0.4389, 0.352, 0.1439], ["Mo", 0.9382, 0.0155, 0.0777], ["Se", 0.6069, 0.6849, 0.01], ["Se", 0.6056, 0.6829, 0.1457], ["Mo", 0.773, 0.1831, 0.0779], ["Se", 0.4385, 0.8496, 0.0104], ["Se", 0.4393, 0.8498, 0.146], ["Mo", 0.9385, 0.5163, 0.0778], ["Se", 0.6052, 0.1818, 0.0102], ["Se", 0.6068, 0.1835, 0.1448], ["Mo", 0.1045, 0.8498, 0.0774], ["Se", 0.7721, 0.5162, 0.0098], ["Se", 0.7711, 0.5157, 0.1455], ["Mo", 0.1047, 0.3499, 0.0786], ["Se", 0.772, 0.0161, 0.0101], ["Se", 0.7725, 0.016, 0.1456], ["O", 0.6957, 0.994, 0.639], ["Y", 0.5114, 0.5867, 0.7431], ["Si", 0.5962, 0.8703, 0.3234], ["O", 0.3622, 0.1275, 0.7337], ["O", 0.9722, 0.6632, 0.8762], ["O", 0.8892, 0.87, 0.4164], ["O", 0.9627, 0.686, 0.7703], ["O", 0.7602, 0.9392, 0.5208], ["O", 0.9753, 0.8065, 0.512], ["O", 0.3736, 0.3918, 0.7844], ["Y", 0.6037, 0.1895, 0.2866], ["O", 0.0863, 0.5012, 0.7669], ["Y", 0.7377, 0.9296, 0.4362], ["O", 0.8022, 0.2084, 0.2598], ["O", 0.8887, 0.6286, 0.3795], ["Y", 0.2336, 0.0641, 0.8014], ["Y", 0.3622, 0.9494, 0.707], ["O", 0.1299, 0.9229, 0.359], ["O", 0.1429, 0.3301, 0.7127], ["Y", 0.6725, 0.972, 0.7898], ["Y", 0.4274, 0.2537, 0.6602], ["Y", 0.817, 0.4957, 0.5727], ["O", 0.459, 0.9658, 0.4765], ["O", 0.4734, 0.0959, 0.6349], ["Y", 0.976, 0.3671, 0.3069], ["Y", 0.3922, 0.9336, 0.3854], ["O", 0.1639, 0.836, 0.6664], ["Y", 0.275, 0.6682, 0.2813], ["O", 0.8796, 0.0865, 0.7543], ["Y", 0.1786, 0.3806, 0.7995], ["Y", 0.0332, 0.46, 0.6767], ["Si", 0.4804, 0.6838, 0.8516], ["O", 0.2747, 0.7512, 0.5392], ["Y", 0.4231, 0.2866, 0.4026], ["O", 0.0321, 0.9692, 0.2626], ["O", 0.6322, 0.4689, 0.3879], ["Y", 0.7608, 0.3182, 0.4379], ["Y", 0.8978, 0.8256, 0.3289], ["O", 0.2113, 0.1741, 0.4553], ["Y", 0.9605, 0.788, 0.6981], ["O", 0.268, 0.9752, 0.5327], ["O", 0.1961, 0.5373, 0.4499], ["Y", 0.6871, 0.1738, 0.6611], ["Y", 0.5195, 0.526, 0.5798], ["O", 0.4214, 0.2793, 0.5697], ["Si", 0.9611, 0.0214, 0.7845], ["O", 0.4315, 0.5982, 0.9095], ["Y", 0.1895, 0.5261, 0.5418], ["Y", 0.772, 0.647, 0.4546], ["O", 0.4434, 0.1918, 0.2393], ["O", 0.7518, 0.9075, 0.3252], ["O", 0.2954, 0.2537, 0.311], ["O", 0.4124, 0.4566, 0.6714], ["O", 0.0686, 0.2495, 0.3469], ["O", 0.5518, 0.8421, 0.8559], ["O", 0.7115, 0.5903, 0.7278], ["O", 0.5546, 0.883, 0.388], ["Si", 0.2496, 0.3833, 0.6627], ["Si", 0.2267, 0.3418, 0.3276], ["O", 0.2142, 0.4449, 0.2853], ["O", 0.6078, 0.7, 0.4416], ["Y", 0.0714, 0.3132, 0.4344], ["Si", 0.7547, 0.5216, 0.3423], ["O", 0.0517, 0.0001, 0.7363], ["Y", 0.9853, 0.1142, 0.6683], ["O", 0.3053, 0.8851, 0.2726], ["Y", 0.7993, 0.6495, 0.8226], ["O", 0.7155, 0.2485, 0.5675], ["O", 0.5807, 0.0618, 0.7399], ["Si", 0.7129, 0.4703, 0.6917], ["Y", 0.8362, 0.8329, 0.5702], ["Y", 0.1193, 0.678, 0.8099], ["O", 0.9917, 0.0636, 0.5817], ["O", 0.0335, 0.5558, 0.5889], ["O", 0.6977, 0.1495, 0.8408], ["O", 0.9088, 0.7103, 0.6164], ["O", 0.2385, 0.3666, 0.8876], ["O", 0.5635, 0.9814, 0.295], ["O", 0.8552, 0.4832, 0.6766], ["O", 0.4055, 0.1918, 0.8509], ["O", 0.2148, 0.2381, 0.6371], ["O", 0.2187, 0.4881, 0.6314], ["O", 0.5459, 0.248, 0.4596], ["Y", 0.0968, 0.9488, 0.4474], ["Y", 0.4132, 0.6352, 0.4065], ["O", 0.0607, 0.3029, 0.5239], ["O", 0.9104, 0.2538, 0.6464], ["O", 0.2109, 0.8279, 0.4453], ["O", 0.3552, 0.6161, 0.8081], ["Y", 0.2432, 0.0442, 0.291], ["O", 0.8319, 0.1687, 0.4558], ["Si", 0.3087, 0.8753, 0.4996], ["O", 0.7055, 0.6026, 0.5379], ["O", 0.9589, 0.3973, 0.3923], ["O", 0.6118, 0.7297, 0.618], ["O", 0.3151, 0.4196, 0.383], ["O", 0.834, 0.8835, 0.6671], ["O", 0.4412, 0.1311, 0.3511], ["Y", 0.2105, 0.2307, 0.5434], ["O", 0.655, 0.432, 0.8356], ["O", 0.291, 0.7194, 0.366], ["O", 0.3373, 0.4563, 0.5343], ["Y", 0.4978, 0.1516, 0.54], ["O", 0.6337, 0.4481, 0.6338], ["O", 0.8529, 0.8779, 0.8107], ["O", 0.597, 0.8072, 0.7204], ["O", 0.8489, 0.496, 0.4831], ["Si", 0.6764, 0.852, 0.6617], ["O", 0.6226, 0.3202, 0.7174], ["Y", 0.8524, 0.1466, 0.5492], ["O", 0.0698, 0.5793, 0.3054], ["O", 0.4849, 0.7167, 0.3075], ["O", 0.5871, 0.6341, 0.8297], ["Y", 0.1063, 0.7777, 0.5823], ["O", 0.7582, 0.6201, 0.2955], ["O", 0.0812, 0.1356, 0.8225], ["O", 0.2562, 0.8848, 0.7876], ["Y", 0.082, 0.6203, 0.3976], ["Y", 0.4591, 0.3999, 0.8628], ["Y", 0.5765, 0.2269, 0.7997], ["O", 0.7539, 0.3802, 0.3262], ["H", 0.9978, 0.0154, 0.2412], ["H", 0.4024, 0.9262, 0.2663], ["H", 0.4327, 0.2686, 0.2477], ["H", 0.7895, 0.1188, 0.2566], ["H", 0.9634, 0.634, 0.9134], ["H", 0.7092, 0.151, 0.8796], ["H", 0.3381, 0.5214, 0.9101], ["H", 0.1719, 0.282, 0.9031]]}, "definitions": "The barrier for holes is the channel's valence edge less the insulator's, and that for electrons is the insulator's conduction edge less the channel's. By our own rule, the glass's valence edge passes over one filled level for every 20 anions, which in oxides usually puts it 0.2 to 0.7 eV under the highest, and with nitrogen can put it further. Its conduction edge passes over up to as many empty levels that are spread over fewer than ten atoms.", "run_times": ["r²SCAN and HSE06 on the channel in our DFT code, 2 runs (3 to 12 atoms): 10 to 58 s each on 16 vCPUs (AMD EPYC).", "melt, quench and vibrations of the glass with PET-MAD, 6 runs (104 atoms): 2,905 to 3,006 s each on 4 vCPUs (AMD EPYC).", "r²SCAN relaxation of the glass in our DFT code, 6 runs (104 atoms): 149 to 583 s each on 16 vCPUs (AMD EPYC, Intel Xeon).", "levels of the glass in our DFT code, once with HSE06 and twice with dielectric-dependent PBE0, 6 runs (104 atoms): 224 to 432 s each on 16 vCPUs (AMD EPYC, Intel Xeon).", "melt and quench of the film with PET-MAD, 16 runs (129 atoms): 1,687 to 2,812 s each on 4 vCPUs (AMD EPYC).", "relaxation of the sheet on the film with PET-MAD and D3, 16 runs (165 atoms): 258 to 658 s each on 4 vCPUs (AMD EPYC, Intel Xeon).", "r²SCAN+rVV10 relaxation of the stack in our DFT code, 16 runs (165 atoms): 58 to 245 s each on 16 vCPUs (AMD EPYC, Intel Xeon)."]}